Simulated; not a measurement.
{"formula": "PdGa2Br6Cl2", "space_group": "C2/m", "property": "effective masses", "method": {"name": "r²SCAN+rVV10 without spin–orbit coupling or phonons, as the bare bands' conductivity masses, averaged over each edge's carriers at 300 K", "program": "The DFT code and BoltzTraP2 26.3.1"}, "notes": ["A carrier's mass is the harmonic mean over directions.", "The distance to the next band is the least at one k-point, among the states within 0.1 eV of the edge.", "Values are capped at 50 mₑ. A heavier mass is only rough, and the interpolation's noise can make it far too light.", "Coordinates of k are in the reciprocal axes of the conventional cell."], "caution": "The crystal's structure or ground state is in some doubt; see the notes after the results.", "values": {"electron_mass_mₑ": 5.3, "electron_masses_by_direction_mₑ": {"along b": 2.3, "at 6° from [101]": 8.5, "at 24° from [10−1]": "over 50"}, "electron_density_of_states_mass_mₑ": 9.5, "effective_density_of_conduction_states_at_300_K_per_cm3": 7.3e+20, "conduction_bottom_at": "zone-boundary point k = (0.5, 0.5, 0)", "distance_to_the_next_conduction_band_eV": 2.06, "hole_mass_mₑ": 8.2, "hole_masses_by_direction_mₑ": {"at 2° from [10−1]": 4.6, "at 28° from the normal to the ab plane": 11, "along b": 18}, "hole_density_of_states_mass_mₑ": 9.6, "effective_density_of_valence_states_at_300_K_per_cm3": 7.4e+20, "valence_top_at": "zone-boundary point k = (0, 0, 0.5)", "distance_to_the_next_valence_band_eV": 0.0}, "structure": {"cell": {"a": 12.243, "b": 7.516, "c": 7.11, "beta": 93.25}, "sites": [["Pd", "2a", 0, 0, 0], ["Ga", "4i", 0.2145, 0, 0.3302], ["Br", "4i", 0.1603, 0, 0.6337], ["Br", "8j", 0.1194, 0.2291, 0.1477], ["Cl", "4i", 0.3868, 0, 0.3017]], "relaxed_in": "r²SCAN+rVV10", "starting_structure": "a calculated one from the Open Quantum Materials Database"}, "ground_state": {"method": "r²SCAN+rVV10", "program": "dft", "energy_above_hull_meV_per_atom": 0, "magnetic_order": "none"}, "notes_on_the_results": {"notes": ["Electrons, whose edge lies at the zone-boundary point k = (0.5, 0.5, 0): 2.26 mₑ along b, 8.48 at 6° from [101] and 100 at 24° from [10−1], with a harmonic mean of 5.26. Their density-of-states mass, with all bands and valleys, is 9.47 mₑ. At the edge's own wavevector, the next band lies 2.61 eV higher. Among the states within 0.1 eV of the edge, that vertical distance falls to about 2.06 eV.", "The remaining notes are on the crystal's structure and ground state.", "In our tests on crystals of molecules, so narrow a gap in r²SCAN+rVV10 was typically 25 to 40% narrower than HSE06's."], "on_the_method": {"known_error": "We have no test on crystals of molecules or on bands as narrow as its electrons' and holes', whose masses depend strongly on the functional, and whose real carriers often hop as small polarons."}}, "run_times": {"this_property": ["r²SCAN+rVV10 single point with band energies, 5 runs (11 atoms, 30 k-points): from 8 s (bands at 53 k-points) to 37 s (bands at 320 k-points) on 16 vCPUs (Intel Xeon), summing to 96 s.", "r²SCAN+rVV10 single point with band energies (11 atoms, 30 k-points, bands at 1 k-point): 16 s on 4 vCPUs (Intel Xeon).", "BoltzTraP2, band interpolation and Boltzmann transport (11 atoms, 5 bands, 413 irreducible k-points): 6 s on 4 vCPUs (Intel Xeon).", "Together these used 27 vCPU-minutes."]}}